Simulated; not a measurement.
{"formula": "SrNi2SnSb", "space_group": "P4/nmm", "property": "relaxed structure and formation energy", "method": {"name": "r²SCAN", "program": "dft", "known_error": "On compounds other than oxides and halides in our tests, it missed measured formation enthalpies by 0.06 eV per atom and volumes by 1.6% on average. Its competing phases and elements may have used any of our builds. Put on one zero, their energies agreed within 0.13 meV per atom in nine of ten, but about one magnetic run in fifty ended in another state."}, "notes": ["A learned potential took the relaxation's first steps, and DFT finished it. No distortion of lower symmetry was looked for, except any that an order of spins or orbitals brings, so the crystal may be unstable against one.", "The values with spin–orbit coupling rest on a further run, with no atom moved. All the others leave it out.", "The hull is built from a list of measured and predicted phases of these elements, in the same method. Most of those were relaxed by a learned potential and then loosely by DFT, which in a few left the potential's cell as it was.", "In our tests the cohesive energies of 22 transition metals missed by 0.4 eV per atom on average, and a compound carries its elements' errors in proportion.", "The states at the Fermi level are averaged over about 0.1 eV.", "A label such as Ni1 counts that element's sites, in the structure's order.", "Our list of phases has no other structure of this formula, so none was compared.", "r²SCAN puts grey tin, the reference for Sn, about 0.1 eV per atom too far below white tin, the metal (against the real difference in Mehl et al., arXiv:2010.07168). So a metal's formation energy can be about 0.1 eV too high for each Sn atom, as our fit to measured intermetallics also finds, with a wide scatter. That changes its energy above the hull only where elemental Sn is a competing phase."], "values": {"formation_energy_eV_per_atom": -0.532, "energy_above_hull_meV_per_atom": 46, "cohesive_energy_eV_per_atom": 3.91, "band_gap_eV": 0.0, "states_at_fermi_level_per_eV_per_atom": 0.53, "unenhanced_sommerfeld_coefficient_mJ_per_K2_per_mol_of_atoms": 1.24, "density_g_per_cm3": 7.23, "volume_Å3_per_atom": 20.47, "magnetic_order": "none", "formation_energy_with_spin_orbit_eV_per_atom": -0.53, "band_gap_with_spin_orbit_eV": 0.0, "states_at_fermi_level_with_spin_orbit_per_eV_per_atom": 0.53, "dimensions_of_bonding": 3, "is_polar": false, "nearest_neighbours_Å": {"Ni–Sb": 2.56, "Ni–Sn": 2.6, "Sr–Ni": 3.35}, "neighbours": {"Sr": "8 Ni (4 at 3.35 and 4 at 3.41 Å), 4 Sb at 3.37 Å and 4 Sn at 3.49 Å [1 more Sb at 3.79 Å]", "Ni1": "4 Sb at 2.57 Å, 4 Ni at 3.14 Å and 4 Sr at 3.35 Å", "Ni2": "1 Sb at 2.56 Å, 4 Sn at 2.60 Å and 4 Sr at 3.41 Å", "Sn": "4 Ni at 2.60 Å, 4 Sn at 3.14 Å and 4 Sr at 3.49 Å [distorted cuboctahedron]", "Sb": "5 Ni (1 at 2.56 and 4 at 2.57 Å) and 4 Sr at 3.37 Å [1 more Sr at 3.79 Å]"}, "lowest_mixture_of_other_formulas": [{"formula": "Ni3Sn2", "space_group": "Pnma", "share_of_atoms": 0.5, "formation_energy_eV_per_atom": -0.215, "structure_is_from": "the Materials Project"}, {"formula": "Sr5Sb4", "space_group": "Cmce", "share_of_atoms": 0.36, "formation_energy_eV_per_atom": -1.251, "structure_is_by_analogy": true}, {"formula": "NiSb", "space_group": "P6_3/mmc", "share_of_atoms": 0.08, "formation_energy_eV_per_atom": -0.255, "structure_is_from": "the Materials Project"}, {"formula": "Ni", "share_of_atoms": 0.06}], "energy_above_that_mixture_meV_per_atom": 46}, "structure": {"origin_choice": 2, "cell": {"a": 4.44, "c": 10.387}, "sites": [["Sr", "2c", 0.25, 0.25, 0.2412], ["Ni", "2a", 0.75, 0.25, 0], ["Ni", "2c", 0.25, 0.25, 0.6297], ["Sn", "2b", 0.75, 0.25, 0.5], ["Sb", "2c", 0.25, 0.25, 0.8761]], "relaxed_in": "r²SCAN", "before_relaxation": {"source": "a calculated one from the Open Quantum Materials Database", "space_group": "P4/nmm", "origin_choice": 2, "cell": {"a": 4.472, "c": 10.479}, "sites": [["Sr", "2c", 0.25, 0.25, 0.2407], ["Ni", "2a", 0.75, 0.25, 0], ["Ni", "2c", 0.25, 0.25, 0.6307], ["Sn", "2b", 0.75, 0.25, 0.5], ["Sb", "2c", 0.25, 0.25, 0.8755]]}}, "notes_on_the_results": {"notes": ["The formation energy is relative to fcc Sr (ferromagnetic in r²SCAN, unlike the real metal; the moments lower that metal by about 8 meV per Sr atom), ferromagnetic fcc Ni, grey Sn and rhombohedral Sb.", "No lower state came from starting with parallel or opposed spins."]}, "run_times": {"relaxation_and_ground_state": ["The learned potential PET-OMat, first guess at the structure, which DFT may not use (10 atoms): 7 s on 4 vCPUs (AMD EPYC).", "r²SCAN single point, 9 runs (10 atoms): from 11 s (192 k-points, light settings) to 32 s (192 k-points, spin-polarised, light settings) on 4 vCPUs (AMD EPYC), summing to 2.7 min.", "r²SCAN single point, 3 runs (20 atoms, spin-polarised, light settings): from 15 s (98 k-points) to 29 s (96 k-points) on 16 vCPUs (AMD EPYC), summing to 63 s.", "r²SCAN relaxation (10 atoms, 196 k-points, 4 steps): 10 s on 16 vCPUs (AMD EPYC).", "r²SCAN single point with band energies (10 atoms, 256 k-points, bands at 121 k-points): 14 s on 16 vCPUs (AMD EPYC).", "r²SCAN single point with density of states (10 atoms, 147 k-points, 1,176-point k-mesh for the density of states): 10 s on 16 vCPUs (AMD EPYC).", "r²SCAN+SOC single point with density of states (10 atoms, 147 k-points, 1,176-point k-mesh for the density of states): 40 s on 16 vCPUs (AMD EPYC).", "Together these used 48 vCPU-minutes."]}}